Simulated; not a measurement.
{"formula": "Ba2YInS5", "space_group": "Cmc2_1", "property": "infrared spectrum", "method": {"name": "r²SCAN+rVV10, from the harmonic vibrations at Γ and the Born charges, with the response to a field in r²SCAN", "program": "dft", "known_error": "In our tests of r²SCAN on 200 measured infrared and Raman lines of 41 crystals, half of the frequencies were within 1.6% and nine in ten within 7%, soft ones worst, but no intensity was compared with a measurement."}, "notes": ["By symmetry, the optical modes are 9A2, seen in Raman spectra alone; and 17A1 + 8B1 + 17B2, seen in both Raman and infrared spectra.", "Only a few kinds of bond are examined in naming a mode's motion, so it may also stretch others.", "The lines are at their harmonic, transverse frequencies. Stability away from Γ wasn't calculated. Intensities are areas, averaged over directions and for a mole of the formula as it's written. A relative one has the largest as 100, and is null where symmetry forbids the line. Brackets give the direction of the field that is absorbed. Only the main shares of the kinetic energy are given.", "The remaining notes are on the crystal's structure and ground state.", "The gap in r²SCAN+rVV10 is typically 20 to 30% too narrow, by our tests."], "structure": {"cell": {"a": 4.12, "b": 17.97, "c": 12.887}, "sites": [["Ba", "4a", 0, 0.115, 0], ["Ba", "4a", 0, 0.1343, 0.3705], ["Y", "4a", 0, 0.2121, 0.6645], ["In", "4a", 0, 0.4518, 0.2411], ["S", "4a", 0, 0.0508, 0.6323], ["S", "4a", 0, 0.2893, 0.0269], ["S", "4a", 0, 0.3154, 0.3087], ["S", "4a", 0, 0.3581, 0.6821], ["S", "4a", 0, 0.4944, 0.9116]], "relaxed_in": "r²SCAN+rVV10", "starting_structure": "a calculated one from the Alexandria database"}, "values": {"infrared_active_lines": 42, "strongest_line_cm-1": 180, "its_intensity_km_per_mol": 686, "total_intensity_km_per_mol": 3538, "highest_polar_longitudinal_frequency_cm-1": 359, "lines": [{"frequency_cm-1": 51, "symmetry": "A1 (∥ c)", "relative_intensity": 0, "raman_active": true, "kinetic_energy": "In 51%, Ba 33%"}, {"frequency_cm-1": 51, "symmetry": "A1 (∥ c)", "relative_intensity": 1, "raman_active": true, "kinetic_energy": "Ba 32%, S 28%, In 21%"}, {"frequency_cm-1": 57, "symmetry": "A2", "relative_intensity": null, "raman_active": true, "kinetic_energy": "In 42%, S 22%, Y 21%"}, {"frequency_cm-1": 59, "symmetry": "B2 (∥ b)", "relative_intensity": 0, "raman_active": true, "kinetic_energy": "Ba 72%"}, {"frequency_cm-1": 62, "symmetry": "A2", "relative_intensity": null, "raman_active": true, "kinetic_energy": "Ba 71%, In 17%"}, {"frequency_cm-1": 66, "symmetry": "A1 (∥ c)", "relative_intensity": 0, "raman_active": true, "kinetic_energy": "Ba 66%, In 21%"}, {"frequency_cm-1": 69, "symmetry": "B1 (∥ a)", "relative_intensity": 0, "raman_active": true, "kinetic_energy": "In 47%, Ba 37%"}, {"frequency_cm-1": 73, "symmetry": "A2", "relative_intensity": null, "raman_active": true, "kinetic_energy": "Ba 91%"}, {"frequency_cm-1": 74, "symmetry": "B2 (∥ b)", "relative_intensity": 1, "raman_active": true, "kinetic_energy": "In 64%, S 29%"}, {"frequency_cm-1": 77, "symmetry": "B2 (∥ b)", "relative_intensity": 0, "raman_active": true, "kinetic_energy": "In 47%, Ba 25%, Y 17%"}, {"frequency_cm-1": 81, "symmetry": "B1 (∥ a)", "relative_intensity": 0, "raman_active": true, "kinetic_energy": "Ba 88%"}, {"frequency_cm-1": 85, "symmetry": "B2 (∥ b)", "relative_intensity": 3, "raman_active": true, "kinetic_energy": "Ba 66%"}, {"frequency_cm-1": 87, "symmetry": "A1 (∥ c)", "relative_intensity": 6, "raman_active": true, "kinetic_energy": "Ba 51%, S 19%, In 16%"}, {"frequency_cm-1": 91, "symmetry": "B1 (∥ a)", "relative_intensity": 0, "raman_active": true, "kinetic_energy": "Y 52%, S 19%, Ba 16%"}, {"frequency_cm-1": 91, "symmetry": "A2", "relative_intensity": null, "raman_active": true, "kinetic_energy": "Y 53%, In 25%, S 17%"}, {"frequency_cm-1": 99, "symmetry": "B2 (∥ b)", "relative_intensity": 0, "raman_active": true, "kinetic_energy": "Ba 88%"}, {"frequency_cm-1": 102, "symmetry": "A1 (∥ c)", "relative_intensity": 0, "raman_active": true, "kinetic_energy": "Ba 56%, S 18%, In 18%"}, {"frequency_cm-1": 110, "symmetry": "B2 (∥ b)", "relative_intensity": 14, "raman_active": true, "kinetic_energy": "Y 38%, S 31%, Ba 30%"}, {"frequency_cm-1": 120, "symmetry": "A1 (∥ c)", "relative_intensity": 11, "raman_active": true, "kinetic_energy": "Ba 45%, S 27%, Y 26%"}, {"frequency_cm-1": 129, "symmetry": "A1 (∥ c)", "relative_intensity": 0, "raman_active": true, "kinetic_energy": "Ba 49%, S 29%"}, {"frequency_cm-1": 141, "symmetry": "B2 (∥ b)", "relative_intensity": 3, "raman_active": true, "kinetic_energy": "Ba 50%, Y 23%, S 20%"}, {"frequency_cm-1": 168, "symmetry": "B1 (∥ a)", "relative_intensity": 8, "raman_active": true, "kinetic_energy": "S 95%"}, {"frequency_cm-1": 171, "symmetry": "A2", "relative_intensity": null, "raman_active": true, "kinetic_energy": "S 91%"}, {"frequency_cm-1": 174, "symmetry": "A2", "relative_intensity": null, "raman_active": true, "kinetic_energy": "S 93%"}, {"frequency_cm-1": 176, "symmetry": "B1 (∥ a)", "relative_intensity": 9, "raman_active": true, "kinetic_energy": "S 88%"}, {"frequency_cm-1": 178, "symmetry": "B2 (∥ b)", "relative_intensity": 38, "raman_active": true, "kinetic_energy": "S 76%, Y 20%"}, {"frequency_cm-1": 179, "symmetry": "A1 (∥ c)", "relative_intensity": 6, "raman_active": true, "kinetic_energy": "S 86%"}, {"frequency_cm-1": 180, "symmetry": "B1 (∥ a)", "relative_intensity": 100, "raman_active": true, "kinetic_energy": "S 82%"}, {"frequency_cm-1": 182, "symmetry": "A2", "relative_intensity": null, "raman_active": true, "kinetic_energy": "S 85%"}, {"frequency_cm-1": 183, "symmetry": "A1 (∥ c)", "relative_intensity": 7, "raman_active": true, "kinetic_energy": "S 77%, Y 16%"}, {"frequency_cm-1": 189, "symmetry": "B2 (∥ b)", "relative_intensity": 0, "raman_active": true, "kinetic_energy": "S 92%"}, {"frequency_cm-1": 199, "symmetry": "A1 (∥ c)", "relative_intensity": 7, "raman_active": true, "kinetic_energy": "S 84%"}, {"frequency_cm-1": 203, "symmetry": "B2 (∥ b)", "relative_intensity": 47, "raman_active": true, "kinetic_energy": "S 86%"}, {"frequency_cm-1": 214, "symmetry": "A1 (∥ c)", "relative_intensity": 48, "raman_active": true, "kinetic_energy": "S 67%, Y 32%"}, {"frequency_cm-1": 214, "symmetry": "B2 (∥ b)", "relative_intensity": 42, "raman_active": true, "kinetic_energy": "S 89%"}, {"frequency_cm-1": 224, "symmetry": "A2", "relative_intensity": null, "raman_active": true, "kinetic_energy": "S 88%"}, {"frequency_cm-1": 225, "symmetry": "B1 (∥ a)", "relative_intensity": 54, "raman_active": true, "kinetic_energy": "S 90%"}, {"frequency_cm-1": 238, "symmetry": "B2 (∥ b)", "relative_intensity": 0, "raman_active": true, "kinetic_energy": "S 90%"}, {"frequency_cm-1": 245, "symmetry": "A1 (∥ c)", "relative_intensity": 19, "raman_active": true, "kinetic_energy": "S 80%, Y 19%"}, {"frequency_cm-1": 255, "symmetry": "A1 (∥ c)", "relative_intensity": 2, "raman_active": true, "kinetic_energy": "S 92%"}, {"frequency_cm-1": 264, "symmetry": "A1 (∥ c)", "relative_intensity": 3, "raman_active": true, "kinetic_energy": "S 90%", "motion": "stretches In–S"}, {"frequency_cm-1": 266, "symmetry": "B2 (∥ b)", "relative_intensity": 0, "raman_active": true, "kinetic_energy": "S 88%"}, {"frequency_cm-1": 275, "symmetry": "A1 (∥ c)", "relative_intensity": 13, "raman_active": true, "kinetic_energy": "S 86%", "motion": "stretches In–S"}, {"frequency_cm-1": 277, "symmetry": "B2 (∥ b)", "relative_intensity": 18, "raman_active": true, "kinetic_energy": "S 87%"}, {"frequency_cm-1": 281, "symmetry": "B2 (∥ b)", "relative_intensity": 5, "raman_active": true, "kinetic_energy": "S 92%"}, {"frequency_cm-1": 285, "symmetry": "A1 (∥ c)", "relative_intensity": 2, "raman_active": true, "kinetic_energy": "S 92%"}, {"frequency_cm-1": 295, "symmetry": "B2 (∥ b)", "relative_intensity": 1, "raman_active": true, "kinetic_energy": "S 79%, Y 17%"}, {"frequency_cm-1": 299, "symmetry": "B1 (∥ a)", "relative_intensity": 26, "raman_active": true, "kinetic_energy": "S 84%, In 16%", "motion": "stretches In–S"}, {"frequency_cm-1": 300, "symmetry": "A2", "relative_intensity": null, "raman_active": true, "kinetic_energy": "S 85%", "motion": "stretches In–S"}, {"frequency_cm-1": 341, "symmetry": "A1 (∥ c)", "relative_intensity": 17, "raman_active": true, "kinetic_energy": "S 80%, In 19%", "motion": "stretches In–S"}, {"frequency_cm-1": 357, "symmetry": "B2 (∥ b)", "relative_intensity": 2, "raman_active": true, "kinetic_energy": "S 77%, In 23%", "motion": "stretches In–S"}]}, "ground_state": {"method": "r²SCAN+rVV10", "program": "dft", "energy_above_hull_meV_per_atom": 5, "magnetic_order": "none"}, "notes_on_the_results": {"notes": ["The Born charges, as means over directions and each element's atoms, are 2.70 for Ba, 3.51 for Y, 2.84 for In and −2.35 for S. A line's dipole needn't follow from the mean Born charges, since their principal values run from 2.65 to 4.30 for Y and from −3.22 to −1.57 for S."]}, "run_times": {"this_property": ["r²SCAN+rVV10 finite-difference Γ-point phonons with their ground state (18 atoms, 40 k-points): 2.8 min on 16 vCPUs (AMD EPYC).", "r²SCAN DFPT permittivity and Born charges with their ground state (18 atoms, 40 k-points, further k-points of its own for the field's response): 37 s on 16 vCPUs (AMD EPYC).", "Together these used 55 vCPU-minutes."]}}